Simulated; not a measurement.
{"formula": "BaMn3(CO3)4", "space_group": "R32", "property": "electric field gradients and quadrupole couplings", "method": {"name": "r²SCAN+U (U = 1.7 eV on Mn)", "program": "dft", "known_error": "In our tests on 74 crystals, none a known magnet or with a U, 83 quadrupole couplings lay typically 10% from the measured ones, but small ones can be far off, and in four salts with nearly degenerate d orbitals Fe's Mössbauer splittings were mostly 1.6 to 3 times too large."}, "notes": ["The gradients are for atoms at rest. Vzz is the tensor's principal value of largest size. A coupling is the size of eQVzz/h, for the isotope's tabulated quadrupole moment Q (Stone, IAEA, INDC(NDS)-0833, 2021). A site's number counts its element's sites in the structure's order.", "The gradients are those of the magnetic state, whose order, uneven filling of the orbitals or slight distortion can give a site a gradient or an asymmetry that the structure's symmetry forbids. Where it makes a site's atoms differ, the largest is given. An NQR line leaves out the hyperfine field of that order, which would split it.", "The remaining notes are on the crystal's structure and ground state.", "In our tests on oxides of divalent Mn or Ni, the gap in r²SCAN with a U was mostly too narrow, by up to 1.8 eV.", "r²SCAN+U can choose the wrong magnetic order, or give one to a crystal that really has none."], "caution": "Some of these results are doubtful; see the notes after them.", "values": {"sites": {"Ba": {"Vzz_1e21_V_per_m2": -10.1, "asymmetry": 0.0, "isotope": "137Ba", "quadrupole_coupling_size_MHz": 57.5, "highest_NQR_line_MHz": 28.8}, "Mn": {"Vzz_1e21_V_per_m2": 1.22, "asymmetry": 0.16, "Vzz_axis": "at 73° to its shortest bond (to O)", "isotope": "55Mn", "quadrupole_coupling_size_MHz": 9.75, "highest_NQR_line_MHz": 2.91}, "C1": {"Vzz_1e21_V_per_m2": 2.89, "asymmetry": 0.0}, "C2": {"Vzz_1e21_V_per_m2": 2.83, "asymmetry": 0.12}, "O1": {"Vzz_1e21_V_per_m2": 12.5, "asymmetry": 0.84, "isotope": "17O", "quadrupole_coupling_size_MHz": 7.71, "highest_NQR_line_MHz": 2.1}, "O2": {"Vzz_1e21_V_per_m2": -13.3, "asymmetry": 0.95, "isotope": "17O", "quadrupole_coupling_size_MHz": 8.21, "highest_NQR_line_MHz": 2.19}, "O3": {"Vzz_1e21_V_per_m2": -12.6, "asymmetry": 1.0, "isotope": "17O", "quadrupole_coupling_size_MHz": 7.79, "highest_NQR_line_MHz": 2.06}}}, "structure": {"cell": {"a": 9.888, "c": 8.388}, "sites": [["Ba", "3a", 0, 0, 0], ["Mn", "9d", 0.5433, 0, 0], ["C", "3b", 0, 0, 0.5], ["C", "9e", 0.4539, 0, 0.5], ["O", "9e", 0.5857, 0, 0.5], ["O", "9e", 0.8693, 0, 0.5], ["O", "18f", 0.0059, 0.2116, 0.1933]], "relaxed_in": "r²SCAN+U (U = 1.7 eV on Mn)", "starting_structure": "a calculated one from the Alexandria database"}, "ground_state": {"method": "r²SCAN+U", "program": "dft", "energy_above_hull_meV_per_atom": 34, "magnetic_order": "antiferromagnetic"}, "notes_on_the_results": {"notes": ["By Löwdin's projections, Mn's d orbitals hold 5.19 electrons, and dxy + dx²−y² − (dxz + dyz)/2 − dz² is 0.00, with z along the axis of Vzz. These counts move charge from anions to cations, so they compare only between sites with like neighbours, and to about 0.03 electron. A positive imbalance makes Vzz more positive, but uneven p orbitals, which aren't counted, often outweigh it.", "Where the asymmetry is near 1, Vzz's sign and axis say little."]}, "run_times": {"this_property": ["r²SCAN+U single point with electric field gradients (40 atoms, 80 k-points, spin-polarised): 98 s on 16 vCPUs (AMD EPYC).", "r²SCAN+U single point (40 atoms, 80 k-points, spin-polarised): 2.1 min on 16 vCPUs (AMD EPYC).", "Together these used 60 vCPU-minutes."]}}